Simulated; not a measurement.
{"formula": "Hf2Pd2Al", "space_group": "P4/mbm", "property": "relaxed structure and formation energy", "method": {"name": "r²SCAN", "program": "dft", "known_error": "On alloys and other crystals with few anions or none in our tests, it missed measured formation enthalpies by 0.05 eV per atom and volumes by 1.5% on average. Its competing phases and elements may have used any of our builds. Put on one zero, their energies agreed within 0.13 meV per atom in nine of ten, but about one magnetic run in fifty ended in another state."}, "notes": ["A learned potential took the relaxation's first steps, and DFT finished it. No distortion of lower symmetry was looked for, except any that an order of spins or orbitals brings, so the crystal may be unstable against one.", "The values with spin–orbit coupling rest on a further run, with no atom moved. All the others leave it out.", "The hull is built from a list of measured and predicted phases of these elements, in the same method. Most of those were relaxed by a learned potential and then loosely by DFT, which in a few left the potential's cell as it was.", "In our tests the cohesive energies of 22 transition metals missed by 0.4 eV per atom on average, and a compound carries its elements' errors in proportion.", "The states at the Fermi level are averaged over about 0.1 eV.", "The formation energy is relative to hcp Hf, fcc Pd (ferromagnetic in r²SCAN, unlike the real metal; the moments lower that metal by about 10 meV per Pd atom) and fcc Al.", "Our list of phases has no other structure of this formula, so none was compared."], "values": {"formation_energy_eV_per_atom": -0.671, "energy_above_hull_meV_per_atom": 64, "cohesive_energy_eV_per_atom": 5.57, "band_gap_eV": 0.0, "states_at_fermi_level_per_eV_per_atom": 0.52, "unenhanced_sommerfeld_coefficient_mJ_per_K2_per_mol_of_atoms": 1.22, "density_g_per_cm3": 10.92, "volume_Å3_per_atom": 18.15, "magnetic_order": "none", "formation_energy_with_spin_orbit_eV_per_atom": -0.67, "band_gap_with_spin_orbit_eV": 0.0, "states_at_fermi_level_with_spin_orbit_per_eV_per_atom": 0.52, "dimensions_of_bonding": 3, "is_polar": false, "nearest_neighbours_Å": {"Hf–Pd": 2.66, "Pd–Al": 2.87}, "neighbours": {"Hf": "6 Pd (2 at 2.66 and 4 at 2.80 Å), 4 Al at 3.20 Å and 3 Hf (2 at 3.38 and 1 at 3.54 Å)", "Pd": "6 Hf (2 at 2.66 and 4 at 2.80 Å), 1 Pd at 2.72 Å and 2 Al at 2.87 Å", "Al": "4 Pd at 2.87 Å and 8 Hf at 3.20 Å"}, "shortest_distances_of_other_pairs_Å": {"Al–Al": 3.38}, "lowest_mixture_of_other_formulas": [{"formula": "HfPdAl", "space_group": "P-62c", "share_of_atoms": 0.6, "formation_energy_eV_per_atom": -0.77, "structure_is_by_analogy": true}, {"formula": "HfPd", "space_group": "Cmcm", "share_of_atoms": 0.4, "formation_energy_eV_per_atom": -0.684, "structure_is_from": "the Materials Project"}], "energy_above_that_mixture_meV_per_atom": 64}, "structure": {"cell": {"a": 7.331, "c": 3.377}, "sites": [["Hf", "4g", 0.1705, 0.6705, 0], ["Pd", "4h", 0.3689, 0.8689, 0.5], ["Al", "2b", 0, 0, 0.5]], "relaxed_in": "r²SCAN", "before_relaxation": {"source": "a calculated one from the Alexandria database", "space_group": "P4/mbm", "cell": {"a": 7.356, "c": 3.405}, "sites": [["Hf", "4g", 0.1699, 0.6699, 0], ["Pd", "4h", 0.3682, 0.8682, 0.5], ["Al", "2b", 0, 0, 0.5]]}}, "notes_on_the_results": {"notes": ["The relaxed crystal is itself among the listed phases, one built by analogy with a form of Hf₂Pd₂In.", "No lower state came from starting with parallel or opposed spins."]}, "run_times": {"relaxation_and_ground_state": ["The learned potential PET-MAD, first guess at the structure, which DFT may not use (10 atoms): 9 s on 4 vCPUs (Intel Xeon).", "r²SCAN single point, 8 runs (10 atoms): from 12 s (192 k-points, light settings) to 40 s (192 k-points, spin-polarised, light settings) on 4 vCPUs (Intel Xeon), summing to 2.8 min.", "r²SCAN single point, 3 runs (20 atoms, 96 k-points, spin-polarised, light settings): 13 to 31 s each on 16 vCPUs, summing to 63 s.", "r²SCAN relaxation (10 atoms, 275 k-points, 5 steps): 17 s on 16 vCPUs (Intel Xeon).", "r²SCAN single point with band energies (10 atoms, 252 k-points, bands at 148 k-points): 22 s on 16 vCPUs (Intel Xeon).", "r²SCAN single point with density of states (10 atoms, 108 k-points, 864-point k-mesh for the density of states): 24 s on 4 vCPUs (Intel Xeon).", "r²SCAN+SOC single point with density of states (10 atoms, 108 k-points, 864-point k-mesh for the density of states): 16 s on 16 vCPUs (AMD EPYC).", "Together these used 45 vCPU-minutes."]}}